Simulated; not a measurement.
{"formula": "Pd2AuAl2", "space_group": "P4/mbm", "property": "relaxed structure and formation energy", "method": {"name": "r²SCAN", "program": "dft", "known_error": "On alloys and other crystals with few anions or none in our tests, it missed measured formation enthalpies by 0.05 eV per atom and volumes by 1.5% on average. Its competing phases and elements may have used any of our builds. Put on one zero, their energies agreed within 0.13 meV per atom in nine of ten, but about one magnetic run in fifty ended in another state."}, "notes": ["A learned potential took the relaxation's first steps, and DFT finished it. No distortion of lower symmetry was looked for, except any that an order of spins or orbitals brings, so the crystal may be unstable against one.", "The values with spin–orbit coupling rest on a further run, with no atom moved. All the others leave it out.", "The hull is built from a list of measured and predicted phases of these elements, in the same method. Most of those were relaxed by a learned potential and then loosely by DFT, which in a few left the potential's cell as it was.", "In our tests the cohesive energies of 22 transition metals missed by 0.4 eV per atom on average, and a compound carries its elements' errors in proportion.", "The states at the Fermi level are averaged over about 0.1 eV.", "The formation energy is relative to fcc Pd (ferromagnetic in r²SCAN, unlike the real metal; the moments lower that metal by about 10 meV per Pd atom), fcc Au and fcc Al.", "Our list of phases has no other structure of this formula, so none was compared."], "values": {"formation_energy_eV_per_atom": -0.688, "energy_above_hull_meV_per_atom": 56, "cohesive_energy_eV_per_atom": 4.45, "band_gap_eV": 0.0, "states_at_fermi_level_per_eV_per_atom": 0.29, "unenhanced_sommerfeld_coefficient_mJ_per_K2_per_mol_of_atoms": 0.69, "density_g_per_cm3": 10.16, "volume_Å3_per_atom": 15.16, "magnetic_order": "none", "formation_energy_with_spin_orbit_eV_per_atom": -0.687, "band_gap_with_spin_orbit_eV": 0.0, "states_at_fermi_level_with_spin_orbit_per_eV_per_atom": 0.29, "dimensions_of_bonding": 3, "is_polar": false, "nearest_neighbours_Å": {"Pd–Al": 2.56, "Au–Al": 2.74}, "neighbours": {"Pd": "6 Al (2 at 2.56 and 4 at 2.57 Å), 3 Pd (2 at 2.97 and 1 at 3.00 Å) and 4 Au at 3.11 Å", "Au": "4 Al at 2.74 Å, 2 Au at 2.97 Å and 8 Pd at 3.11 Å", "Al": "6 Pd (2 at 2.56 and 4 at 2.57 Å), 2 Au at 2.74 Å and 3 Al (1 at 2.93 and 2 at 2.97 Å)"}, "lowest_mixture_of_other_formulas": [{"formula": "PdAuAl", "space_group": "P-62m", "share_of_atoms": 0.6, "formation_energy_eV_per_atom": -0.622, "structure_is_by_analogy": true}, {"formula": "PdAl", "space_group": "P2_13", "share_of_atoms": 0.4, "formation_energy_eV_per_atom": -0.926, "structure_is_from": "the Materials Project"}], "energy_above_that_mixture_meV_per_atom": 56}, "structure": {"cell": {"a": 7.151, "c": 2.965}, "sites": [["Pd", "4g", 0.1484, 0.6484, 0], ["Au", "2b", 0, 0, 0.5], ["Al", "4h", 0.3551, 0.8551, 0.5]], "relaxed_in": "r²SCAN", "before_relaxation": {"source": "a calculated one from the Alexandria database", "space_group": "P4/mbm", "cell": {"a": 7.244, "c": 2.966}, "sites": [["Pd", "4g", 0.1466, 0.6466, 0], ["Au", "2b", 0, 0, 0.5], ["Al", "4h", 0.3531, 0.8531, 0.5]]}}, "notes_on_the_results": {"notes": ["No lower state came from starting with parallel spins."]}, "run_times": {"relaxation_and_ground_state": ["The learned potential PET-MAD, first guess at the structure, which DFT may not use (10 atoms): 10 s on 4 vCPUs (Intel Xeon).", "r²SCAN single point, 5 runs (10 atoms): from 7 s (216 k-points, light settings) to 15 s (216 k-points, spin-polarised, light settings) on 4 vCPUs (AMD EPYC), summing to 57 s.", "r²SCAN relaxation (10 atoms, 252 k-points, 6 steps): 21 s on 4 vCPUs (AMD EPYC).", "r²SCAN relaxation (10 atoms, 550 k-points, 5 steps): 10 s on 16 vCPUs (AMD EPYC).", "r²SCAN single point with band energies (10 atoms, 288 k-points, bands at 168 k-points): 10 s on 16 vCPUs (AMD EPYC).", "r²SCAN single point with density of states (10 atoms, 162 k-points, 1,296-point k-mesh for the density of states): 18 s on 4 vCPUs (AMD EPYC).", "r²SCAN+SOC single point with density of states (10 atoms, 162 k-points, 1,296-point k-mesh for the density of states): 22 s on 16 vCPUs (AMD EPYC).", "Together these used 18 vCPU-minutes."]}}